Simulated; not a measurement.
{"formula": "K2PdCl4", "space_group": "P4/mmm", "property": "band gap under pressure", "method": {"name": "r²SCAN+rVV10, from cells of slightly less and more volume with the shape and atoms relaxed, at 0 K", "program": "dft", "known_error": "In our tests of r²SCAN on nine mostly stiff crystals without moments, the gap's dE/d ln V was on average 1.0 eV from the measured one and its dE/dP 7 meV per GPa, though a soft crystal's error per GPa can be many times that."}, "notes": ["The remaining notes are on the crystal's structure and ground state.", "In our tests on compounds of Rh, Ir, Pd, Pt or Au with oxygen or a halogen, the gap in r²SCAN+rVV10 was typically 30 to 50% narrower than HSE06's, which may itself be too wide."], "caution": "Some of these results are doubtful; see the notes after them.", "values": {"gap_slope_with_pressure_meV_per_GPa": -77.0, "gap_slope_with_log_volume_eV": 1.32, "least_direct_gap_slope_with_log_volume_eV": 0.92, "hydrostatic_bulk_modulus_GPa": 17.1}, "structure": {"cell": {"a": 7.002, "c": 4.008}, "sites": [["K", "2e", 0, 0.5, 0.5], ["Pd", "1a", 0, 0, 0], ["Cl", "4j", 0.2339, 0.2339, 0]], "relaxed_in": "r²SCAN+rVV10", "starting_structure": "a measured one from the Crystallography Open Database"}, "ground_state": {"method": "r²SCAN+rVV10", "program": "dft", "energy_above_hull_meV_per_atom": 0, "band_gap_eV": 1.64, "magnetic_order": "none"}, "notes_on_the_results": {"notes": ["With 2% less and more volume (steps of 0.02 in ln V), and the shape and atoms relaxed, the pressure changes by +0.36 and −0.32 GPa, which is a bulk modulus of 17.1 GPa. Each 1% of volume changes a by 0.31% and c by 0.38%.", "The r²SCAN+rVV10 gap changes by −27 meV when squeezed and by +26 meV when stretched, so dE/d ln V is 1.32 eV and dE/dP is −77.0 meV per GPa.", "The least direct gap changes by −19 meV when squeezed and by +18 meV when stretched, so its dE/d ln V is 0.92 eV and its dE/dP is −53.9 meV per GPa.", "A slope of under 1 eV in the volume is within the method's error, so even its sign is unsure."]}, "run_times": {"this_property": ["r²SCAN+rVV10 relaxation in a fixed cell, 5 runs (7 atoms, 192 k-points): from 6 s (1 step) to 11 s (2 steps) on 16 vCPUs (AMD EPYC), summing to 42 s.", "r²SCAN+rVV10 single point with band energies, 3 runs (7 atoms, 48 k-points): from 8 s (bands at 36 k-points) to 9 s (bands at 27 k-points) on 4 vCPUs (AMD EPYC), summing to 26 s.", "Together these used 13 vCPU-minutes."]}}